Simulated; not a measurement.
{"material": "amorphous Si₃₅N₃₀C₂₀H₁₅ at 2.798 g/cm³", "family": "covalent amorphous films", "design": {"base": "Si", "second": "N", "second_percent": 30, "third": "C", "third_percent": 20, "fourth": "H", "fourth_percent": 15, "packing": 101}, "nominal_atomic_percent": {"C": 20.0, "H": 15.0, "N": 30.0, "Si": 35.0}, "method": "One cell of this glass, which learned potentials quenched from the melt and DFT then relaxed. One cell's values scatter about the glass's. Springs hindered gas molecules from forming while it was hot, and where there is Si they also hinder any O from bonding to C or H. The density is an input. So fast a quench leaves far more dangling bonds than a real film has, and the composition may really crystallise or unmix. VASP then calculated the cells in r²SCAN+rVV10 at one k-point, without spin. A cell counts as relaxed if no force is over 0.15 eV/Å. A learned potential proposes how the ions follow a strain or a field, and directions in which it slides are pinned. That can leave one cell's modulus a fifth too high. The moduli are Voigt's averages, an upper bound. Neighbours are counted within 0.4 Å of the sum of their covalent radii but not across four-membered rings, and their means are over the atoms other than hydrogen. The mean bond length averages each kind of bond's median, and leaves out bonds to hydrogen. The formation energy is from the elements' crystals and molecules, whose runs had their own cutoff and k-meshes, with no correction. The electrons' responses are plain r²SCAN's. The spectrum is of independent electrons on a finer mesh, with the empty bands raised by HSE06's shift. The index is at 633 nm, from ε∞ in a finite field, with that spectrum's dispersion. A defect's absorption can pull a cell's index below √ε∞.", "check_against_measurements": {"summary": "Against measurements on deposited films, at their measured densities, this method's mean error, and its root-mean-square error in a change, were: Young's modulus 15% high and 31% (9 cases, and 4 with no value); index 31% high and 76% (10 cases, and 7 with no value); dielectric constant κ 4% low and 23% (13 cases, and 1 with no value). Over amorphous materials of all sorts, they were 1% high and 2% for 50 bond lengths, and 1% high and 13% for 53 coordination numbers. The index did no better than predicting no change. No formation energy or thermal conductivity was compared.", "properties": {"Young's modulus": {"bar": "missed, with an error in a change of 31%, against a bar of 22% and 143% for predicting no change", "least_change_taken_as_resolved": "37%"}, "dielectric constant κ": {"bar": "missed, with an error in a change of 23%, against a bar of 15% and 40% for predicting no change", "least_change_taken_as_resolved": "27%"}, "mean bond length": {"bar": "missed, with an error in a change of 2.7% among films, against a bar of 2% and 22% for predicting no change", "least_change_taken_as_resolved": "4%"}, "mean coordination number": {"bar": "missed, with an error in a change of 13% (15% among films), against a bar of 10% and 69% for predicting no change", "least_change_taken_as_resolved": "17%"}}, "failed": {"refractive index": "an error in a change of 76%, against a bar of 3.5% and 18% for predicting no change"}}, "atoms_in_the_cell": {"C": 22, "H": 17, "N": 33, "Si": 39}, "density_g_per_cm3": 2.798, "youngs_modulus_gpa": 250.804, "mean_coordination": 3.67, "mean_bond_length_angstrom": 1.794, "formation_energy_ev_per_atom": -0.514, "pressure_gpa": 0.527, "static_dielectric_constant": 8.109, "refractive_index": 2.176, "bulk_modulus_gpa": 157.162, "shear_modulus_gpa": 101.62, "electronic_dielectric_constant": 4.556, "hse06_gap_between_levels_at_gamma_ev": 3.751, "failures": [], "structure_from_the_learned_potential": {"cubic_cell_side_angstrom": 10.296, "positions_angstrom": {"C": [[3.42, 9.826, 3.337], [8.744, 5.197, 0.495], [10.071, 2.958, 1.941], [6.206, 5.236, 5.775], [9.453, 5.963, 1.766], [0.38, 7.037, 6.376], [2.238, 4.622, 6.309], [8.576, 5.188, 7.737], [4.222, 9.009, 2.419], [2.241, 4.321, 2.379], [3.763, 4.118, 2.519], [3.521, 0.712, 9.246], [8.214, 6.833, 4.403], [2.015, 2.41, 4.328], [7.398, 4.212, 2.86], [3.267, 4.821, 5.161], [3.973, 8.614, 7.097], [2.96, 7.807, 6.216], [8.515, 0.144, 8.2], [5.637, 6.081, 8.556], [7.78, 7.748, 7.219], [9.858, 7.748, 9.258]], "H": [[6.01, 0.219, 9.401], [7.242, 8.864, 1.494], [4.765, 9.801, 1.857], [8.754, 6.747, 2.048], [8.36, 5.107, 8.813], [4.244, 0.187, 9.873], [2.655, 3.965, 7.075], [1.818, 5.112, 2.989], [9.865, 1.909, 5.992], [2.667, 5.329, 4.396], [9.264, 0.037, 7.402], [0.18, 10.013, 1.789], [3.089, 7.404, 4.206], [2.503, 10.234, 2.916], [8.294, 7.382, 3.464], [1.912, 4.609, 1.402], [0.553, 7.577, 2.725]], "N": [[3.775, 4.068, 10.059], [0.486, 7.811, 3.716], [6.214, 9.041, 4.812], [3.152, 6.49, 1.174], [8.177, 1.32, 0.632], [7.03, 8.904, 2.517], [9.504, 2.848, 9.068], [6.141, 1.212, 9.153], [2.039, 9.135, 0.458], [5.575, 0.641, 6.804], [7.642, 1.371, 3.341], [5.383, 2.753, 4.608], [3.728, 7.528, 5.0], [2.955, 1.118, 6.821], [3.692, 10.224, 4.556], [6.511, 3.696, 10.046], [10.288, 4.823, 4.353], [1.408, 9.276, 7.896], [0.446, 0.456, 9.984], [5.523, 2.1, 1.633], [8.694, 9.539, 4.824], [4.559, 8.133, 9.94], [5.395, 6.434, 3.504], [2.545, 1.832, 1.35], [10.001, 0.095, 2.612], [1.027, 10.018, 5.258], [4.886, 3.274, 7.579], [7.204, 8.37, 10.11], [10.105, 2.839, 6.325], [2.742, 6.441, 8.624], [5.941, 6.063, 1.059], [0.925, 5.046, 10.037], [7.447, 2.63, 6.924]], "Si": [[8.981, 1.452, 2.154], [5.663, 8.208, 3.282], [6.637, 2.05, 0.264], [3.973, 2.909, 1.169], [7.451, 10.018, 3.741], [1.512, 2.658, 2.529], [4.232, 7.365, 8.44], [5.188, 4.284, 9.024], [9.42, 6.843, 7.624], [6.414, 2.591, 3.165], [10.238, 9.459, 4.045], [4.921, 9.664, 5.857], [6.955, 6.054, 7.282], [9.279, 1.202, 9.535], [2.927, 10.005, 7.854], [8.948, 3.402, 7.473], [10.063, 6.514, 4.698], [7.782, 8.248, 5.513], [6.963, 5.535, 4.094], [3.393, 8.175, 0.879], [10.066, 6.341, 0.083], [9.395, 4.447, 2.871], [0.803, 9.068, 9.477], [2.123, 0.655, 0.169], [6.031, 7.219, 10.07], [2.315, 0.886, 5.277], [4.527, 5.741, 1.989], [7.094, 4.788, 0.986], [9.955, 3.836, 0.127], [2.623, 5.438, 10.049], [8.157, 8.674, 8.819], [6.005, 3.396, 6.203], [4.623, 6.018, 5.103], [3.76, 3.343, 4.213], [7.024, 1.099, 7.627], [2.04, 6.308, 7.023], [4.381, 1.618, 7.811], [0.925, 3.681, 5.36], [1.292, 8.643, 6.306]]}}, "structure_relaxed_by_dft": {"cubic_cell_side_angstrom": 10.296, "positions_angstrom": {"C": [[3.18, 9.472, 3.446], [8.751, 5.157, 0.496], [10.075, 2.947, 1.944], [6.253, 5.19, 5.783], [9.405, 5.936, 1.745], [0.417, 7.027, 6.341], [2.266, 4.626, 6.295], [8.606, 5.161, 7.736], [4.199, 9.014, 2.415], [2.247, 4.334, 2.368], [3.763, 4.119, 2.51], [3.502, 0.764, 9.273], [8.215, 6.815, 4.409], [2.043, 2.426, 4.348], [7.4, 4.192, 2.849], [3.289, 4.896, 5.152], [3.913, 8.67, 7.248], [3.028, 7.822, 6.275], [8.501, 0.111, 8.203], [5.636, 6.063, 8.554], [7.8, 7.725, 7.216], [9.88, 7.71, 9.241]], "H": [[5.985, 0.186, 9.412], [7.242, 8.879, 1.499], [4.684, 9.908, 1.983], [8.715, 6.743, 1.995], [8.423, 5.107, 8.823], [4.203, 0.161, 9.862], [2.688, 3.941, 7.038], [1.828, 5.156, 2.936], [10.187, 1.82, 6.274], [2.7, 5.424, 4.385], [9.248, 10.293, 7.401], [0.186, 10.02, 1.8], [2.612, 8.605, 3.778], [2.475, 10.142, 2.932], [8.284, 7.369, 3.471], [1.92, 4.557, 1.368], [0.557, 7.607, 2.696]], "N": [[3.779, 4.038, 10.047], [0.415, 7.817, 3.681], [6.241, 9.044, 4.799], [3.181, 6.478, 1.164], [8.17, 1.31, 0.632], [7.041, 8.899, 2.519], [9.515, 2.81, 9.07], [6.133, 1.174, 9.161], [2.071, 9.116, 0.42], [5.536, 0.577, 6.787], [7.643, 1.368, 3.335], [5.387, 2.784, 4.599], [4.019, 7.626, 5.234], [2.901, 1.166, 6.858], [3.721, 10.228, 4.609], [6.525, 3.673, 10.03], [10.29, 4.807, 4.348], [1.349, 9.303, 7.872], [0.432, 0.419, 10.01], [5.523, 2.118, 1.63], [8.7, 9.528, 4.834], [4.609, 8.12, 9.964], [5.414, 6.427, 3.521], [2.526, 1.846, 1.363], [9.99, 0.095, 2.615], [1.034, 10.035, 5.252], [4.901, 3.259, 7.573], [7.26, 8.291, 10.134], [10.12, 2.837, 6.323], [2.746, 6.415, 8.643], [5.951, 6.031, 1.078], [0.934, 5.012, 10.03], [7.449, 2.587, 6.94]], "Si": [[8.973, 1.44, 2.156], [5.637, 8.231, 3.27], [6.628, 2.026, 0.258], [3.97, 2.901, 1.165], [7.449, 10.007, 3.755], [1.517, 2.661, 2.564], [4.225, 7.367, 8.469], [5.191, 4.263, 9.012], [9.442, 6.822, 7.588], [6.41, 2.585, 3.165], [10.238, 9.472, 4.056], [4.817, 9.504, 5.81], [6.974, 6.024, 7.283], [9.268, 1.168, 9.542], [2.871, 10.055, 7.893], [8.948, 3.368, 7.471], [10.064, 6.513, 4.672], [7.764, 8.239, 5.505], [6.967, 5.518, 4.099], [3.44, 8.18, 0.898], [10.072, 6.311, 0.076], [9.373, 4.432, 2.874], [0.811, 9.045, 9.462], [2.116, 0.643, 0.198], [6.052, 7.178, 10.08], [2.407, 0.856, 5.248], [4.535, 5.753, 2.025], [7.095, 4.763, 0.986], [9.97, 3.799, 0.128], [2.641, 5.41, 10.063], [8.167, 8.637, 8.822], [6.027, 3.377, 6.205], [4.673, 6.092, 5.16], [3.761, 3.375, 4.216], [6.983, 1.04, 7.606], [2.07, 6.303, 7.022], [4.374, 1.598, 7.775], [0.946, 3.677, 5.36], [1.333, 8.65, 6.276]]}}, "run_times": ["melt and quenches on learned NEPs in LAMMPS, and an anneal on PET-MAD-S 1.6, 6 runs (111 to 115 atoms): 3,332 to 6,141 s each on 4 vCPUs (AMD EPYC, Intel Xeon).", "r²SCAN+rVV10 relaxation in VASP, 6 runs (111 to 115 atoms): 278 to 1,634 s each on 16 vCPUs (AMD EPYC).", "r²SCAN response to a field in VASP, 4 runs (111 to 115 atoms): 910 to 2,537 s each on 16 vCPUs (AMD EPYC).", "r²SCAN+rVV10 force constants in VASP, 4 runs (111 to 115 atoms): 465 to 769 s each on 16 vCPUs (AMD EPYC, Intel Xeon).", "r²SCAN+rVV10 elastic constants in VASP, 6 runs (111 to 115 atoms): 710 to 1,248 s each on 16 vCPUs (AMD EPYC).", "HSE06 levels in VASP, 4 runs (111 to 115 atoms): 107 to 136 s each on 16 vCPUs (AMD EPYC).", "r²SCAN optical spectrum in VASP, 4 runs (111 to 115 atoms): 243 to 466 s each on 16 vCPUs (AMD EPYC, Intel Xeon)."]}